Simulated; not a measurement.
{"film": "amorphous In–Ga oxide (In:Ga = 1:1)", "defect": "one H in an oxygen vacancy", "method": "Plane-wave PAW DFT in VASP 6.6.1, with the potentials In_d, Ga_d_GW, Zn, O and H, at 450 eV, in a periodic amorphous cell of about 72 metal atoms, made self-consistent at the one k-point (¼, ¼, ¼). Each run begins with a rough one in PBEsol, which in a charged cell gives a BRMIX warning, as it starts from neutral atoms. Every run is a single point at a structure that r²SCAN relaxed in our DFT code, in a cell that a learned potential had quenched. A defect's structure is a minimum from a search about one site. It needn't be the lowest there, nor its charge the stable one. The cell has one defect for about 100 O, and a uniform background cancels any charge. Its O are matched to the perfect film's by the least movement, which also names any vacant site, and a distance from the defect is from the nearest of that site and its H. r²SCAN and LAK are meta-GGAs, and HSE06 is a screened hybrid. A shift is a core electron's binding energy, as XPS sees it, less its element's mean in the perfect cell. An initial-state shift has no hole, and is that of the depth of r²SCAN's 1s level, for the metals too. A shift with the hole comes from the cost in total energy of taking an electron from one atom's O 1s, In 3d, Ga 2p or Zn 2p shell and out of the cell, while the valence electrons relax, without spin, and the atoms and the other core electrons are held. That cost less the 1s level's depth is set against its mean over eight O, or two atoms of that metal, drawn at random from the perfect cell, and the difference is added to the initial-state shift. A defect's cell is aligned with the perfect one on the levels of the half of the atoms that lie furthest from the defect. The atoms described are any hydroxyl's O, the nearest metal to any H on metal and, where electrons are trapped, the nearby metal or pair of metals whose spheres gain most s electrons in r²SCAN. Beside an H, those must also match the metals that hold the electrons in our DFT code. If that leaves no O or no metal, the most changed one is added, which is that within 4 Å whose 1s level the defect moves most, up or down. In, Ga and Zn count as bonded to O within 2.65, 2.35 and 2.5 Å, and to H within 2.45, 2.2 and 2.25, and H to O within 1.3.", "film's_making": "The film is modelled by 8 cubic, periodic and stoichiometric cells of 180 atoms, with no surface and no hydrogen of their own. A learned potential cooled each from a melt, at 10 K/ps from 1,900 to 700 K, at no pressure. r²SCAN relaxed the cells to zero pressure, though a cube keeps a shear stress of about 1 GPa, and aged them: it put a vacancy (neutral, and +2) or a proton at each O, or a hydride beside each metal atom, relaxed, undid that and relaxed again, and kept any form that was over 0.04 eV lower with no O–O or metal–metal bond. A wider search can still find lower ones. A sputtered or ALD film isn't made so, and its structure may differ.", "known_errors": "An initial-state shift can have the wrong sign beside a defect: in our first 450 or so defects, r²SCAN's hole added 0.4 to 1.0 eV at a hydroxyl, and took 0.3 to 1.0 eV from a metal with trapped electrons, 0.2 ± 0.1 from a hydride's metal and 0.1 ± 0.2 from an O beside a vacancy. Beside a charged defect that was alone, with no free carriers, the shifts would be roughly 0.2 eV higher for each positive charge and lower for each negative one, which can be 100% of them, and that isn't added. The few drawn atoms leave the zero of the shifts with a hole unsure by about 0.04 eV, or 8% of a shift of 0.5 eV. In five defects' cells, a cutoff of 600 eV or four k-points moved r²SCAN's shifts by at most 0.01 eV, or 2% of their mean size. Between gases, such shifts were within about 5% of those of PySCF with all electrons, though each metal had only two or three gases. No larger cell was tried, and no second code has repeated a film.", "lab_check": "Against hydroxyls' measured O 1s shifts in eight crystalline hydroxides and oxyhydroxides, r²SCAN's were 14% (0.16 eV) off on average, mostly too small, which passes our bar of 25%. LAK's and HSE06's were 12% off. In amorphous InGaZnO₄, ZnGa₂O₄ and ZnAl₂O₄, seven separations of O 1s from a metal's line, less the same in that metal's own oxide, were 92% (0.23 eV) off in r²SCAN, which misses that bar, though the sources themselves scatter by 0.1 to 0.3 eV. The shifts of metal–metal bonds in GaSe and InSe had the right sign and were 33% too small, but are too few for a test. No shift at a vacancy or a hydride was checked.", "series": "XPS shifts: single H atoms in oxygen vacancies in amorphous In–Ga oxide (In:Ga = 1:1)", "cell": {"name": "cell 4, site 163", "atoms_with_no_defect": "In36 Ga36 O108", "side_Å": 13.31, "film's_density_g/cm³": 6.02}, "charge": "+1", "hydrogen_is": "H on metal", "metals_about_the_vacant_site_in_the_perfect_film": "In3", "atoms_within_4_Å_of_the_defect_or_described_below,_by_their_numbers_in_this_cell,_xyz_in_Å": "the vacant site: 0.22 0.05 0.16; H 179: 0.00 0.00 0.00; In 4: -0.83 -1.67 0.18; In 3: -0.11 1.53 -1.22; O 99: 1.94 0.65 1.74; In 2: -0.16 1.28 2.25; O 122: -1.15 2.22 0.57; O 123: 0.57 -2.33 -1.22; O 156: 1.46 0.49 -2.31; O 157: -2.65 -0.87 0.74; O 136: -2.11 1.03 -1.84; Ga 58: 1.62 -1.33 -2.36; O 142: -1.11 -0.37 3.04; O 172: -0.29 -2.84 1.75; In 30: -3.28 0.98 0.11; In 23: 3.24 -0.94 1.52; O 72: 2.43 2.88 -0.05; Ga 55: 2.61 2.40 1.70; O 82: 2.61 -2.73 0.89; O 160: 1.09 2.83 2.70; O 89: 0.04 3.04 -2.57", "atoms": [{"line": "O 1s of atom 122", "is": "the most changed O within 4 Å", "neighbours_(and_how_many_O_each_metal_has)": "In at 2.17 Å (5 O), In at 2.18 Å (4 O), In at 2.25 Å (6 O), In at 2.51 Å (6 O)", "from_the_defect_Å": 2.57, "in_the_perfect_film": "In at 2.16 Å (6 O), In at 2.25 Å (5 O), In at 2.29 Å (5 O), In at 2.32 Å (6 O)", "moved_from_there_Å": 0.16, "initial-state_shift_in_r²SCAN_eV": 0.52, "of_which_the_change_from_the_perfect_film_eV": 0.59, "shift_with_the_hole_eV": {"r²SCAN": 0.06, "LAK": 0.08, "HSE06": 0.07}}, {"line": "In 3d of atom 4", "is": "the nearest metal to an H on metal", "neighbours": "O at 2.04, 2.06, 2.09 and 2.23 Å; H at 1.87 Å; nearest metal Ga at 3.00 Å", "from_the_defect_Å": 1.87, "in_the_perfect_film": "O at 2.05, 2.05, 2.08, 2.10 and 2.22 Å; nearest metal Ga at 3.00 Å", "moved_from_there_Å": 0.04, "initial-state_shift_in_r²SCAN_eV": 0.29, "of_which_the_change_from_the_perfect_film_eV": 0.63, "shift_with_the_hole_eV": {"r²SCAN": 0.14, "LAK": 0.12, "HSE06": 0.15}}], "other_atoms_within_4_Å": {"columns": "the atom (and its neighbours), its distance from the defect in Å, its initial-state shift in r²SCAN, and the change in that from the perfect film, in eV", "rows": ["In 3 (4 O and 1 H, was 5 O) 1.96 0.59 0.57", "O 99 (In2Ga) 2.41 -0.01 0.44", "In 2 (5 O) 2.45 0.84 0.59", "O 123 (InGa2) 2.69 0.56 0.18", "O 156 (InGa2) 2.78 0.67 0.33", "O 157 (In3Ga) 2.88 0.18 0.13", "O 136 (In4) 2.99 0.18 0.12", "Ga 58 (4 O) 3.15 0.32 0.07", "O 142 (InGa2) 3.21 0.83 0.29", "O 172 (In2Ga) 3.34 -0.31 0.11", "In 30 (6 O) 3.42 -0.19 0.17", "In 23 (4 O) 3.46 -0.31 0.18", "O 72 (Ga2) 3.60 -0.17 0.13", "Ga 55 (4 O) 3.69 0.10 0.26", "O 82 (In2) 3.74 -1.07 0.02", "O 160 (InGa2) 3.87 0.11 0.22", "O 89 (InGa2) 3.98 -0.20 -0.03"]}, "initial-state_shifts_in_r²SCAN_of_the_cell's_107_O": {"mean_change_from_the_perfect_film_of_the_12_within_4_Å_eV": 0.21, "greatest_eV": {"here": 0.99, "at_the_same_sites_in_the_perfect_film": 0.99}, "number_over_+0.8_eV": {"here": 3, "at_the_same_sites_in_the_perfect_film": 1}}, "rough_addition_to_the_shifts_beside_the_defect_if_it_were_alone,_with_no_background_or_free_carriers,_as_a_point_charge_in_the_film's_calculated_static_permittivity_eV": 0.2, "mean_seconds_for_one_hole_on_16_vCPUs,_with_the_last_two_starting_from_r²SCAN's_orbitals": {"the start in PBEsol": 278, "r²SCAN": 384, "LAK": 416, "HSE06": 2332}, "run_times": ["r²SCAN ground state, with core levels and field gradients, in VASP, 2 runs (180 atoms): 800 to 823 s each on 16 vCPUs (AMD EPYC, Intel Xeon).", "single points with a core hole in r²SCAN, then LAK, then HSE06, in VASP, 2 runs (180 atoms): 3,384 to 3,438 s each on 16 vCPUs (Intel Xeon).", "LAK ground state, with core levels and field gradients, in VASP (180 atoms): 1,170 s on 16 vCPUs (AMD EPYC).", "HSE06 ground state, with core levels and field gradients, in VASP (180 atoms): 3,722 s on 16 vCPUs (Intel Xeon)."]}